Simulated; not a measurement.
{"formula": "C10H14N8NiO2", "space_group": "C2/m", "property": "Bader charges", "method": {"name": "r²SCAN+rVV10, with Bader's analysis of the density", "program": "our DFT code", "known_error": "In our tests on over 100 crystals, our DFT code's and VASP's mean charges of an element differed by 0.01 e in the median, and by about 0.3 e at most, in perchlorates, where our DFT code's match a calculation with all the electrons."}, "notes": ["Sites are numbered by element in the order of the structure's list, and are given only where an element's atoms differ by 0.05 e or more.", "A Bader charge is not an oxidation state: in a salt it's usually smaller, and in an alloy it also counts how the atoms share the space.", "Our own script averages the atoms' charges, and gives any maximum of the density on a bond between two like atoms of a non-metal or metalloid to those atoms.", "The remaining notes are on the crystal's structure and ground state.", "Without a U, the gap in r²SCAN+rVV10 of a compound with moments on an open d shell can be several times too narrow.", "r²SCAN+rVV10 can choose the wrong magnetic order, or give one to a crystal that really has none."], "caution": "The crystal's structure or ground state is in some doubt; see the notes after the results.", "structure": {"cell": {"a": 12.975, "b": 7.304, "c": 7.962, "beta": 112.14}, "sites": [["Ni", "2a", 0, 0, 0], ["C", "4i", 0.18, 0, 0.3473], ["C", "4i", 0.1868, 0, 0.6568], ["C", "4i", 0.3601, 0, 0.5952], ["C", "8j", 0.1151, 0.3456, 0.9289], ["O", "4i", 0.0763, 0, 0.2797], ["N", "4i", 0.2392, 0, 0.5246], ["N", "4i", 0.3705, 0, 0.1388], ["N", "8j", 0.105, 0.1998, 0.9808], ["H", "4i", 0.0969, 0, 0.5883], ["H", "4i", 0.2295, 0, 0.2621], ["H", "4i", 0.3886, 0, 0.4829], ["H", "8j", 0.108, 0.3783, 0.3213], ["H", "8j", 0.2128, 0.1211, 0.743]], "relaxed_in": "r²SCAN+rVV10", "starting_structure": "a measured one from the Crystallography Open Database"}, "values": {"mean_charges_e": {"Ni": 1.39, "C": 1.13, "O": -1.23, "N": -1.4, "H": 0.07}, "charges_of_unlike_sites_e": {"C1": 1.48, "C2": 0.32, "C3": 0.32, "C4": 1.76, "N1": -1.31, "N2": -1.51, "N3": -1.39, "H1": 0.09, "H2": 0.13, "H3": 0.06, "H4": 0.05, "H5": 0.05}, "mean_basin_volumes_Å3": {"Ni": 8.6, "C": 8.1, "O": 15.8, "N": 16.1, "H": 6.3}}, "ground_state": {"method": "r²SCAN+rVV10", "program": "our DFT code", "energy_above_hull_meV_per_atom": 225, "magnetic_order": "ferromagnetic", "kind_of_order_is_decided_in_this_method": false}, "notes_on_the_results": {"notes": ["The basins leave out 3% of the cell, where the density is under 0.001 electrons per bohr³.", "The remaining notes are on the crystal's structure and ground state.", "The magnetic order is undecided, since the lowest states are too close to rank with confidence. The spins lie 7.3 Å or more apart and hardly couple, so they would be paramagnetic at all but the lowest temperatures.", "The gap depends on the order: in r²SCAN+rVV10 and on the same k-points, another state, with opposed spins and no net moment, has a gap that is 0.26 eV wider."]}, "run_times": {"this_property": ["Our DFT code, r²SCAN+rVV10 single point with Bader charges (35 atoms, 144 k-points, spin-polarised): 54 s on 16 vCPUs (AMD EPYC)."]}}